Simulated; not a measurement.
{"formula": "TiCo4Zn", "space_group": "F-43m", "property": "magnetocrystalline anisotropy and orbital moments", "method": {"name": "r²SCAN with spin–orbit coupling, by second variation with a local stand-in for r²SCAN's exchange–correlation kernel in the spins' response", "program": "dft", "known_error": "We haven't tested its orbital moments against measurements."}, "notes": ["Orbital moments are means over a site's atoms, within atomic spheres, in second variation, and positive where parallel to the atom's spin.", "The finest k-mesh has 512 points, with 53 empty bands and a smearing of 0.1 eV.", "The remaining notes are on the crystal's structure and ground state.", "r²SCAN puts the magnetic metals Cr, Fe and Co too low in energy beside many of their compounds, so one that has been made can seem unstable, most of all where that element is among its competing phases.", "r²SCAN can give a metal moments that are too large, or that the real one lacks, and can choose the wrong order."], "structure": {"cell": {"a": 6.644}, "sites": [["Ti", "4a", 0, 0, 0], ["Co", "16e", 0.6252, 0.6252, 0.6252], ["Zn", "4c", 0.25, 0.25, 0.25]], "relaxed_in": "r²SCAN", "starting_structure": "a calculated one from the Alexandria database"}, "values": {"anisotropy_constant_MJ_per_m3": null, "spin_magnetisation_T": 0.87, "orbital_moments_μB": {"spins along a": {"Ti": -0.023, "Co": 0.071}}}, "ground_state": {"method": "r²SCAN", "program": "dft", "energy_above_hull_meV_per_atom": 66, "magnetic_order": "ferrimagnetic"}, "notes_on_the_results": {"notes": ["Spin–orbit coupling is added to the collinear state by second variation. In r²SCAN the spin moments within atomic spheres are Ti −0.77, Co 1.73, Zn −0.04 μB.", "The crystal and its order are cubic, so to second order in the coupling no direction is favoured. The fourth-order constant that is left isn't calculated. In a metal it is usually some hundredths of a MJ/m³, but can be much more where an atom has a large orbital moment."]}, "run_times": {"this_property": ["r²SCAN single point with force-theorem magnetic anisotropy (6 atoms, 8×8×8 k-mesh, spin-polarised): 97 s on 4 vCPUs (Intel Xeon)."]}}